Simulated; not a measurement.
{"material": "amorphous SiO₂/largely crystalline HfO₂ with an oxide layer of 75% Mg and 25% Ga", "family": "dipole layers between amorphous silica and largely crystalline hafnia", "design": {"dopant": "Ga", "codopant": "Mg", "share": 75}, "added_cations_1e14_per_cm2": {"Ga": 1.81, "Mg": 5.44}, "method": "Learned potentials made this structure. NEP89 quenched the two films, and PET-MAD relaxed them, and then, with every mass set to 25 u, melted the middle of the stack at 5000 K, held it at 3200 K for 4.5 ps, cooled it to 1400 K in 9 ps and then to 100 K, and relaxed it. r²SCAN at 500 eV (PAW, Γ point, dipole correction) then relaxed it for up to 12 steps, towards 0.12 eV/Å. Atoms tagged 0 stayed where the potentials put them, and those tagged 2 moved as one body. The undoped stacks' and crystalline oxides' values were calculated beforehand in the DFT code, with the same PAW files. A threshold shift is the vacuum step of a blank, which is the same stack with a layer of HfO₂, less this stack's.", "check_against_measurements": "This method missed its check: for six elements, differences between mean shifts were 0.32 V off, where 0.25 was allowed and predicting no change gives 0.44. That supports a large change's direction, and not its size. The other quantities are unchecked. No measured shift was compared for Ga.", "limits": "There is no silicon channel, gate metal or fixed charge, and the layer was put at the interface by hand. The potentials have no explicit long-range electrostatics. PET-MAD's energies favour large dipoles more than r²SCAN's do, so it probably exaggerates differences between layers. The slab's free faces can set its gap. The melt's height is fixed by an assumed volume for each oxide, which the added thickness mostly repeats.", "note": "This is one small glass. Its step scatters from glass to glass by 0.6 to 1.2 V, depending on the layer, so only the mean of many is a prediction. A state's shares are as the DFT code divides it among the atoms, and another division would give other shares.", "zero_of_the_shifts": "The blank only adds HfO₂ to HfO₂, which should shift nothing, yet its vacuum step lies 0.26 ± 0.05 V from that of the stack with no layer, for an unknown cause. So the zero of these shifts is unsure by about that much, and those from the blank were mostly more negative than the measured ones. This layer's mean shift is negative from the blank and positive from the stack with no layer, so the calculation doesn't show which way it moves a threshold.", "threshold_shift_of_all_cells_V": {"mean": -0.257, "standard_error": 0.077, "cells": 128, "mean_from_the_stack_with_no_layer": 0.007}, "r2SCAN": {"vacuum_step_hafnia_less_silica_eV": -1.145, "slab_gap_eV": 4.314, "highest_filled_state_shares": {"Si": 0.0, "O": 0.95, "Hf": 0.04, "Mg": 0.0, "Ga": 0.0}, "lowest_empty_state_shares": {"Si": 0.07, "O": 0.59, "Hf": 0.07, "Mg": 0.07, "Ga": 0.19}, "threshold_shift_V": -0.399, "largest_force_left_eV_per_angstrom": 0.111, "dopants": {"Ga": {"effective_coordination_number": 3.7, "oxygen_bond_angstrom": 1.843, "share_of_its_oxygens_on_Si": 0.62, "share_of_its_oxygens_on_Hf": 0.5}, "Mg": {"effective_coordination_number": 4.04, "oxygen_bond_angstrom": 2.025, "share_of_its_oxygens_on_Si": 0.84, "share_of_its_oxygens_on_Hf": 0.32}}, "Si_O_Si_bridges": 40, "oxygens_on_one_Si": 16, "O_O_bonds": 0}, "structure_from_the_learned_potentials": {"cell_angstrom": [10.5, 10.5, 28.0], "elements": "Si O Si Si Si O O O O Si O O Si O O O O O Si O O Si O O Si Si O Si O Si O O O O Si O O Si O Si O O O Si Si O Si Si Si O Si O O O Si O O O O O O O O Si O O O O O Si O O Hf O Hf O O O O O O Hf O O O Hf Hf O Hf O O Hf Hf Hf O O Hf O Hf O O Hf Hf Hf O Hf O O O Hf O O Hf Hf Hf O O O O O O Hf O O Hf O O O O O O O O O O Hf O O Hf Hf O O O O O Mg O O Mg Mg O O O O Mg Mg Ga O Mg O Ga", "tags": "00001001110001000001110011011001110110111000011011000011100110111100100022121212221221212222211121112112212222112212212112211122222111111211111111111111111111111", "positions_angstrom": [[8.664, 9.329, 6.174], [10.185, 8.838, 6.113], [7.684, 6.596, 6.027], [7.259, 2.282, 8.453], [0.016, 9.236, 11.71], [2.057, 10.131, 6.095], [5.978, 1.662, 7.659], [2.813, 4.008, 11.728], [3.446, 6.47, 12.406], [2.74, 2.349, 9.01], [9.453, 3.037, 5.18], [3.985, 9.291, 7.57], [4.941, 5.082, 6.2], [9.74, 10.492, 10.975], [10.035, 4.465, 7.429], [1.264, 8.725, 8.158], [8.048, 9.364, 7.694], [1.68, 3.224, 8.226], [7.469, 8.053, 8.493], [4.213, 1.254, 11.576], [3.268, 7.661, 9.454], [0.87, 10.128, 14.37], [6.226, 5.941, 5.684], [8.746, 0.332, 5.563], [5.199, 4.344, 9.148], [4.042, 5.126, 11.891], [8.416, 2.32, 7.337], [8.309, 0.796, 11.165], [4.116, 3.148, 9.237], [5.539, 1.998, 6.113], [4.389, 0.881, 5.843], [6.922, 5.443, 15.034], [0.764, 8.234, 10.639], [7.711, 1.316, 9.708], [3.386, 0.126, 6.884], [1.868, 2.174, 10.373], [0.786, 4.731, 9.972], [2.026, 5.938, 6.047], [7.4, 10.294, 12.076], [3.946, 10.194, 11.235], [6.709, 3.713, 9.036], [6.88, 1.986, 5.19], [7.811, 8.13, 5.426], [4.512, 8.522, 8.871], [0.859, 4.606, 8.343], [8.52, 2.172, 12.025], [9.244, 3.587, 12.421], [1.22, 8.806, 6.537], [1.4, 3.595, 11.014], [4.964, 5.194, 10.523], [9.922, 4.499, 5.8], [8.8, 5.603, 5.405], [1.813, 5.718, 7.648], [5.887, 7.891, 8.352], [6.515, 7.019, 14.409], [0.328, 3.335, 12.134], [1.171, 1.198, 14.879], [4.932, 5.23, 7.804], [3.539, 5.602, 5.582], [2.575, 9.968, 10.354], [9.34, 3.5, 14.061], [0.9, 5.006, 5.284], [5.04, 9.556, 10.083], [1.939, 8.634, 9.625], [7.724, 7.95, 10.092], [9.516, 8.229, 12.46], [4.967, 3.49, 5.889], [1.839, 7.519, 5.794], [4.922, 6.934, 14.597], [8.409, 1.913, 5.766], [7.998, 6.759, 7.641], [3.024, 1.074, 8.128], [6.24, 5.279, 21.294], [7.351, 3.529, 21.004], [4.383, 0.166, 18.506], [10.073, 0.026, 20.806], [8.644, 4.925, 11.871], [7.682, 1.78, 22.818], [8.846, 5.224, 19.113], [4.873, 1.776, 22.77], [10.072, 3.522, 20.802], [3.575, 0.026, 22.393], [1.863, 8.974, 15.021], [2.103, 0.025, 21.001], [7.353, 0.031, 21.004], [1.928, 8.851, 17.151], [0.988, 1.776, 21.283], [6.035, 5.339, 19.237], [0.99, 8.776, 21.286], [2.431, 8.777, 22.816], [2.43, 1.779, 22.809], [8.828, 3.526, 22.391], [0.99, 5.275, 21.284], [10.14, 3.567, 18.546], [8.813, 2.036, 18.464], [3.793, 2.015, 14.6], [6.24, 8.78, 21.292], [5.799, 0.033, 17.056], [10.097, 6.907, 18.71], [0.892, 5.252, 19.075], [4.824, 0.029, 20.81], [4.51, 7.13, 18.656], [2.147, 5.342, 17.277], [8.827, 0.028, 22.393], [7.684, 5.277, 22.82], [2.597, 2.095, 16.173], [10.125, 1.777, 22.762], [4.874, 5.278, 22.768], [2.102, 7.026, 21.002], [6.237, 1.779, 21.293], [5.925, 8.774, 19.071], [6.318, 3.621, 17.305], [3.576, 7.025, 22.394], [3.573, 3.526, 22.393], [10.042, 0.214, 18.667], [10.07, 7.025, 20.802], [4.874, 8.776, 22.766], [3.632, 2.164, 18.062], [2.431, 5.276, 22.814], [0.451, 10.23, 17.055], [5.924, 1.735, 19.146], [8.83, 7.027, 22.394], [7.684, 8.783, 22.819], [0.717, 1.805, 19.184], [4.846, 3.598, 18.721], [3.554, 5.202, 18.723], [4.822, 7.027, 20.809], [10.126, 5.274, 22.759], [4.822, 3.526, 20.81], [2.103, 3.528, 20.997], [10.126, 8.772, 22.762], [8.243, 10.23, 17.78], [0.516, 8.757, 19.118], [3.046, 0.122, 16.924], [3.345, 4.233, 16.06], [6.968, 8.757, 17.255], [1.089, 3.463, 17.041], [7.352, 7.03, 21.009], [7.172, 1.575, 17.425], [7.407, 5.487, 17.737], [1.126, 9.87, 12.753], [7.844, 2.081, 15.613], [8.925, 4.422, 16.824], [0.755, 6.935, 17.075], [3.353, 8.9, 18.769], [9.637, 1.624, 14.797], [7.233, 8.278, 15.222], [5.936, 6.931, 17.242], [8.269, 9.165, 13.644], [4.765, 4.957, 14.923], [9.723, 10.184, 14.489], [4.847, 4.172, 13.029], [6.977, 7.395, 12.884], [8.409, 7.387, 17.761], [3.474, 7.956, 13.638], [8.472, 6.791, 11.581], [4.058, 2.453, 12.902], [4.341, 9.245, 12.466], [6.313, 8.759, 11.492], [3.226, 7.104, 17.03], [8.082, 3.936, 15.279]]}, "structure_after_r2SCAN": {"cell_angstrom": [10.5, 10.5, 28.0], "elements": "Si O Si Si Si O O O O Si O O Si O O O O O Si O O Si O O Si Si O Si O Si O O O O Si O O Si O Si O O O Si Si O Si Si Si O Si O O O Si O O O O O O O O Si O O O O O Si O O Hf O Hf O O O O O O Hf O O O Hf Hf O Hf O O Hf Hf Hf O O Hf O Hf O O Hf Hf Hf O Hf O O O Hf O O Hf Hf Hf O O O O O O Hf O O Hf O O O O O O O O O O Hf O O Hf Hf O O O O O Mg O O Mg Mg O O O O Mg Mg Ga O Mg O Ga", "tags": "00001001110001000001110011011001110110111000011011000011100110111100100022121212221221212222211121112112212222112212212112211122222111111211111111111111111111111", "positions_angstrom": [[8.664, 9.329, 6.174], [10.185, 8.838, 6.113], [7.684, 6.596, 6.027], [7.259, 2.282, 8.453], [-0.083, 9.188, 11.61], [2.057, 10.131, 6.095], [5.978, 1.662, 7.659], [2.818, 3.98, 11.726], [3.255, 6.493, 12.248], [2.743, 2.349, 9.003], [9.453, 3.037, 5.18], [3.985, 9.291, 7.57], [4.941, 5.082, 6.2], [9.638, 10.416, 10.841], [10.035, 4.465, 7.429], [1.264, 8.725, 8.158], [8.048, 9.364, 7.694], [1.68, 3.224, 8.226], [7.469, 8.053, 8.493], [4.14, 1.262, 11.63], [3.271, 7.66, 9.452], [0.692, 10.276, 14.178], [6.226, 5.941, 5.684], [8.746, 0.332, 5.563], [5.195, 4.347, 9.143], [4.009, 5.187, 11.862], [8.416, 2.32, 7.337], [8.275, 0.772, 11.14], [4.118, 3.143, 9.243], [5.539, 1.998, 6.113], [4.389, 0.881, 5.843], [6.882, 5.673, 14.958], [0.726, 8.19, 10.591], [7.696, 1.368, 9.728], [3.386, 0.126, 6.884], [1.863, 2.167, 10.361], [0.82, 4.757, 9.965], [2.026, 5.938, 6.047], [7.318, 10.305, 12.016], [3.901, 10.213, 11.229], [6.703, 3.718, 9.019], [6.88, 1.986, 5.19], [7.811, 8.13, 5.426], [4.512, 8.522, 8.871], [0.859, 4.606, 8.343], [8.599, 2.088, 12.1], [9.213, 3.631, 12.259], [1.22, 8.806, 6.537], [1.404, 3.596, 10.981], [4.938, 5.22, 10.498], [9.922, 4.499, 5.8], [8.8, 5.603, 5.405], [1.813, 5.718, 7.648], [5.887, 7.891, 8.352], [6.302, 7.097, 14.234], [0.303, 3.351, 12.069], [0.978, 1.366, 14.572], [4.932, 5.23, 7.804], [3.539, 5.602, 5.582], [2.541, 9.964, 10.339], [9.266, 3.76, 13.882], [0.9, 5.006, 5.284], [5.006, 9.596, 10.061], [1.932, 8.617, 9.622], [7.714, 7.973, 10.078], [9.426, 8.19, 12.389], [4.967, 3.49, 5.889], [1.839, 7.519, 5.794], [4.732, 6.863, 14.426], [8.409, 1.913, 5.766], [7.998, 6.759, 7.641], [3.024, 1.074, 8.128], [5.922, 5.595, 20.968], [7.034, 3.845, 20.678], [4.142, 0.417, 18.252], [9.755, 0.343, 20.48], [8.577, 4.851, 11.521], [7.364, 2.096, 22.492], [8.508, 5.545, 18.83], [4.555, 2.093, 22.444], [9.754, 3.838, 20.476], [3.258, 0.342, 22.067], [1.63, 9.124, 14.877], [1.785, 0.342, 20.675], [7.035, 0.347, 20.678], [1.643, 9.101, 16.968], [0.67, 2.092, 20.957], [5.712, 5.575, 18.875], [0.672, 9.092, 20.96], [2.113, 9.093, 22.49], [2.113, 2.095, 22.483], [8.51, 3.842, 22.065], [0.672, 5.591, 20.958], [9.822, 3.847, 18.264], [8.496, 2.308, 18.186], [3.532, 2.45, 14.574], [5.923, 9.097, 20.966], [5.536, 0.32, 16.737], [9.751, 7.202, 18.4], [0.549, 5.546, 18.78], [4.506, 0.345, 20.484], [4.222, 7.398, 18.377], [1.863, 5.62, 17.13], [8.509, 0.345, 22.067], [7.366, 5.594, 22.494], [2.248, 2.226, 16.076], [9.807, 2.093, 22.436], [4.556, 5.594, 22.443], [1.784, 7.342, 20.676], [5.919, 2.096, 20.967], [5.642, 9.101, 18.761], [5.988, 3.9, 16.859], [3.258, 7.342, 22.068], [3.256, 3.842, 22.067], [9.74, 0.524, 18.356], [9.752, 7.341, 20.476], [4.556, 9.092, 22.44], [3.231, 2.299, 18.006], [2.113, 5.592, 22.489], [0.308, 10.668, 16.803], [5.641, 2.08, 18.784], [8.512, 7.343, 22.068], [7.366, 9.099, 22.494], [0.402, 2.119, 18.872], [4.426, 3.909, 18.27], [3.18, 5.567, 18.648], [4.505, 7.343, 20.483], [9.808, 5.591, 22.433], [4.505, 3.843, 20.484], [1.785, 3.844, 20.672], [9.808, 9.088, 22.436], [7.993, 10.508, 17.4], [0.194, 9.062, 18.783], [2.856, 0.317, 16.638], [3.365, 4.387, 16.368], [6.669, 9.047, 16.945], [0.854, 3.747, 16.767], [7.034, 7.346, 20.683], [6.888, 1.846, 17.105], [7.11, 5.759, 17.415], [0.996, 9.921, 12.597], [7.63, 2.295, 15.283], [8.709, 4.625, 16.624], [0.47, 7.215, 16.826], [3.065, 9.153, 18.534], [9.374, 1.745, 14.362], [6.911, 8.473, 14.942], [5.644, 7.224, 16.962], [8.163, 9.183, 13.522], [4.723, 4.854, 14.985], [9.548, 10.291, 14.282], [4.824, 4.272, 13.005], [6.835, 7.335, 12.713], [8.108, 7.665, 17.408], [3.321, 7.95, 13.531], [8.381, 6.75, 11.5], [3.896, 2.58, 12.836], [4.284, 9.228, 12.43], [6.258, 8.763, 11.418], [2.945, 7.342, 16.764], [7.964, 4.122, 15.058]]}, "run_times": ["melt and quench of 2 cells with the learned potential PET-MAD, 64 runs (161 atoms): 2,047 to 5,762 s each on 4 vCPUs (AMD EPYC, Intel Xeon).", "r²SCAN relaxation, 128 runs (161 atoms): 95 to 1,109 s each on 16 vCPUs (AMD EPYC, Intel Xeon).", "HSE06 single point, 4 runs (161 atoms): 437 to 727 s each on 16 vCPUs (AMD EPYC, Intel Xeon)."]}